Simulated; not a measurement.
{"formula": "Fe3Si2O8", "space_group": "P2_1/c", "property": "dielectric response", "method": {"name": "r²SCAN+U (U = 2.5 eV on Fe) finite displacements for the vibrations and the Born charges, by forces and Berry phases, and HSE06 perturbation theory for the electronic permittivity, at 0 K, in its magnetic order", "program": "dft", "known_error": "In our tests of this method on magnetic insulators in which HSE06 gave a value, most of them with a U, the electronic permittivity was typically 5% from the measured one (12 crystals, whose mean errors reached 10%), and the static one typically 7% (15, many measured at room temperature, whose mean errors reached 21%)."}, "notes": ["Perturbation theory here doesn't take r²SCAN with spin, so the electronic permittivity is HSE06's, on the same structure.", "The indices and the reflectance, at normal incidence, hold well below the gap and above the vibrations, and the polarisability is by Clausius and Mossotti's relation. A single permittivity is a mean over directions, and the single index and the reflectance follow from the mean electronic permittivity. The principal indices are listed lowest first, and the birefringence is their spread.", "Tensors have x along a and y in the plane of a and b, and a Born tensor is that of the atom at its site's listed position, with a row for each direction of the field. An element's sites are numbered in the structure's order.", "The listed frequencies are harmonic, at Γ and transverse, with each degenerate set given once. Stability away from Γ wasn't calculated.", "The remaining notes are on the crystal's structure and ground state.", "In our tests on oxides, the gap in r²SCAN with a U missed measured ones by 0.5 eV on average, and was about as often too wide as too narrow.", "r²SCAN+U can choose the wrong magnetic order, or give one to a crystal that really has none."], "caution": "Some of these results are doubtful; see the notes after them.", "structure": {"cell": {"a": 5.808, "b": 4.834, "c": 10.199, "beta": 91.19}, "sites": [["Fe", "2a", 0, 0, 0], ["Fe", "4e", 0.2599, 0.0015, 0.7267], ["Si", "4e", 0.249, 0.5561, 0.9035], ["O", "4e", 0.0296, 0.7216, 0.8296], ["O", "4e", 0.2357, 0.2241, 0.8938], ["O", "4e", 0.2408, 0.6695, 0.0531], ["O", "4e", 0.4556, 0.695, 0.8183]], "relaxed_in": "r²SCAN+U (U = 2.5 eV on Fe)", "starting_structure": "a calculated one from the Materials Project"}, "values": {"static_permittivity": 10.9, "electronic_permittivity": 3.89, "ionic_permittivity": 6.99, "refractive_index": 1.97, "principal_refractive_indices": [1.953, 1.973, 1.991], "birefringence": 0.038, "reflectance_below_the_gap": 0.107, "electronic_polarisability_Å3_per_formula_unit": 16.8, "static_permittivity_tensor": [[12.7, 0, -0.3], [0, 9.69, 0], [-0.3, 0, 10.2]], "electronic_permittivity_tensor": [[3.92, 0, -0.03], [0, 3.81, 0], [-0.03, 0, 3.94]], "born_charges_e": [{"site": "Fe1", "mean": 2.26, "tensor": [[1.99, -0.13, -0.47], [-0.21, 2.52, -0.11], [-0.58, -0.31, 2.28]]}, {"site": "Fe2", "mean": 3.76, "tensor": [[4.03, -0.07, 0.02], [-0.11, 3.41, -0.08], [0.03, 0.2, 3.83]]}, {"site": "Si", "mean": 3.4, "tensor": [[3.17, 0.11, -0.25], [-0.05, 3.34, -0.11], [-0.19, 0.34, 3.69]]}, {"site": "O1", "mean": -2.1, "tensor": [[-2.46, -0.38, -0.18], [-0.35, -1.95, 0.11], [-0.19, 0.09, -1.9]]}, {"site": "O2", "mean": -1.99, "tensor": [[-1.43, -0.25, 0.34], [-0.17, -2.57, -0.38], [0.34, -0.46, -1.97]]}, {"site": "O3", "mean": -2.11, "tensor": [[-1.5, 0.28, -0.11], [0.29, -1.61, 0.27], [-0.03, 0.15, -3.21]]}, {"site": "O4", "mean": -2.08, "tensor": [[-2.81, 0.54, 0.41], [0.53, -1.87, 0.42], [0.33, 0.45, -1.57]]}], "infrared_active_frequencies_cm-1": [112, 143, 152, 162, 178, 208, 218, 223, 229, 245, 257, 269, 281, 292, 302, 323, 344, 355, 371, 382, 383, 418, 419, 435, 450, 502, 507, 533, 550, 568, 617, 792, 803, 855, 855, 925, 946, 961, 1028], "permittivity_that_each_adds": [0.02, 0.14, 0.06, 0.03, 0.04, 0.1, 0.85, 0.21, 0.06, 0.05, 0.24, 0.64, 0.02, 0.82, 0.27, 0.07, 0.74, 0.55, 0.0, 0.22, 0.05, 0.01, 0.01, 0.02, 0.38, 0.23, 0.01, 0.04, 0.0, 0.24, 0.08, 0.25, 0.0, 0.04, 0.02, 0.29, 0.18, 0.01, 0.01], "other_optical_frequencies_cm-1": [113, 121, 167, 167, 190, 191, 205, 217, 251, 273, 279, 283, 312, 318, 338, 359, 364, 375, 398, 399, 437, 455, 503, 515, 564, 587, 592, 634, 797, 804, 863, 870, 909, 913, 949, 970], "highest_polar_longitudinal_frequency_cm-1": 1048}, "ground_state": {"method": "r²SCAN+U", "program": "dft", "energy_above_hull_meV_per_atom": 44, "magnetic_order": "antiferromagnetic"}, "notes_on_the_results": {"notes": ["Of the 6.99 that the ions add to the mean permittivity, 0.85 comes from the vibration at 218 cm⁻¹ (kinetic energy 78% Fe and 17% O), 0.82 from that at 292 cm⁻¹ (48% O and 43% Fe) and 0.74 from that at 344 cm⁻¹ (56% O and 41% Fe). The lowest vibration that adds 0.1 or more is at 143 cm⁻¹ (73% Fe, 17% O and 10% Si), and adds 0.14. The polar vibrations' mean frequency, weighted by what each adds and taken over inverse squares, is 292 cm⁻¹.", "The lowest optical vibration's kinetic energy is 72% Fe and 19% O, and the highest one's 60% O and 40% Si.", "Where the gap without exact exchange is narrow or closed, as it is here, HSE06's electronic permittivity can be far off.", "The structure's symmetry forbids piezoelectricity.", "For comparison, the crystal was relaxed again and calculated wholly in PBEsol, with a U of 3.5 eV on Fe. Its volume there is 0.2% smaller. Its gap on the k-mesh is then 1.27 eV. That gives a mean electronic permittivity of 4.97 and a static one of 12.7, with the lowest vibration at 109 cm⁻¹. That relaxation, and any run in PBEsol with phonons or Berry phases, count in this record's times, but not in its values."]}, "run_times": {"this_property": ["r²SCAN+U finite-difference Γ-point phonons with their ground state (26 atoms, 80 k-points, spin-polarised): 1.9 h on 16 vCPUs (AMD EPYC).", "r²SCAN+U single point with Berry-phase polarisation, 40 runs (26 atoms, 224 k-points, spin-polarised): 4.7 to 37 min each on 16 vCPUs (AMD EPYC), summing to 5.0 h.", "HSE06 single point (26 atoms, 36 k-points, spin-polarised): 33 min on 16 vCPUs (AMD EPYC).", "HSE06 DFPT permittivity and Born charges with their ground state (26 atoms, 36 k-points, spin-polarised): 87 min on 32 vCPUs (AMD EPYC).", "PBEsol+U single point, 3 runs (26 atoms, spin-polarised): from 14 s (36 k-points) to 33 s (128 k-points) on 16 vCPUs (AMD EPYC), summing to 62 s.", "PBEsol+U search for the lowest filling of the orbitals (26 atoms, 8 k-points, spin-polarised, light settings): 97 s on 4 vCPUs (AMD EPYC).", "PBEsol+U relaxation (26 atoms, 36 k-points, spin-polarised, 6 steps): 27 s on 16 vCPUs (AMD EPYC).", "PBEsol+U single point with band energies, 2 runs (26 atoms, 128 k-points, spin-polarised): 31 s (bands at 68 k-points) and 56 s (bands at 141 k-points) on 16 vCPUs (AMD EPYC).", "PBEsol+U DFPT Γ-point phonons, permittivity and Born charges with their ground state (26 atoms, 80 k-points, 320-point k-mesh for the field's response in a reduced basis, spin-polarised): 78 min on 32 vCPUs (AMD EPYC).", "Together these used 208 vCPU-hours."]}}